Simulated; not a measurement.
{"formula": "CsCeCdSe3", "space_group": "Cmcm", "property": "lattice thermal conductivity", "of": {"temperature_K": 300}, "method": {"name": "the phonons' Boltzmann equation with three-phonon, four-phonon and isotope scattering but none by spins, and wave-like tunnelling between branches, on forces from r²SCAN+rVV10", "program": "The DFT code, phono3py 4.13 and FourPhonon 1.3, with our own scripts for the force constants", "known_error": "In our test of r²SCAN near 300 K on 44 crystals that are bonded in three dimensions, it lay typically 13% above single crystals' measured values and 50% above polycrystals', and one in ten was off by a factor of 2. None of those was a metal or a magnet, or held hydrogen."}, "notes": ["The conductivity is a mean over directions, for the perfect lattice as it is at 0 K, whether or not that survives to this temperature.", "The force constants were fitted to the forces in 58 randomly displaced supercells, with Born charges found by perturbation theory with PBEsol+U, on the crystal as relaxed in that, with a U of 4 eV on Ce.", "The strongest bonds set the cubic forces' share, which says little of a loosely held atom.", "The carriers' medians are weighted by the heat that each mode carries, and that of the free path needn't be the product of the other two. These medians follow whichever modes still carry the heat, so more scattering can raise them.", "The carriers' speed along a direction is only its part that way, and the figures that name no direction are of the mean.", "Branches are counted from the lowest at each wavevector.", "The phonons' mesh has 750 wavevectors, and a listed mode's share of the heat is that of all its equivalent wavevectors together. The modes nearest Γ also stand for the longer waves that the mesh misses, so their shares, and those of the lowest frequencies, depend on the mesh. The four-phonon rates are sampled at random, so the lifetime and share of a mode that is scattered mostly that way can be far off.", "Tunnelling between branches is in the conductivity, and is left out of the shares of the heat and of the medians.", "An element's sites are numbered in the order in which the structure lists them.", "The heat capacity and the diffusivity too are the vibrations' alone.", "Wavevectors q are in the reciprocal axes of the conventional cell. After ≡ comes the shortest equivalent one.", "The remaining notes are on the crystal's structure and ground state.", "r²SCAN leaves the 4f electron of trivalent Ce at the Fermi level, which can make an insulator a metal. A partly filled 4f shell has several states in r²SCAN, and a calculation can end in one that is up to 0.1 eV per atom above the lowest.", "r²SCAN+rVV10 can choose the wrong magnetic order, or give one to a crystal that really has none."], "caution": "Some of these results are doubtful; see the notes after them.", "values": {"conductivity_W_per_m_K": 1.1, "conductivity_by_axis_W_per_m_K": {"a": 1.8, "b": 0.54, "c": 1.1}, "isotopically_pure_conductivity_W_per_m_K": 1.1, "conductivity_in_100_nm_grains_W_per_m_K": 0.93, "conductivity_by_axis_within_one_100_nm_grain_W_per_m_K": {"a": 1.4, "b": 0.42, "c": 0.94}, "frequency_below_which_heat_is_carried_in_100_nm_grains_cm-1": {"50%": 44, "90%": 132}, "percent_of_heat_by_the_lowest_three_branches_in_100_nm_grains": 40, "lattice_thermal_diffusivity_mm2_per_s": 0.92, "isochoric_heat_capacity_MJ_per_m3_K": 1.23, "heat_carriers": {"median_free_path_nm": 11, "median_speed_km_per_s": 1.3, "median_lifetime_ps": 9.4, "percent_of_heat_capacity_that_carries_half_the_heat": 3.0}, "heat_carriers_along_the_best_direction": {"median_speed_km_per_s": 1.2, "median_lifetime_ps": 9.0, "percent_of_heat_capacity_that_carries_half_the_heat": 2.0}, "heat_carriers_along_the_worst_direction": {"median_speed_km_per_s": 0.83, "median_lifetime_ps": 12, "percent_of_heat_capacity_that_carries_half_the_heat": 0.49}, "frequency_below_which_heat_is_carried_cm-1": {"50%": 39, "90%": 111}, "percent_of_heat_by_frequency_cm-1": {"0 to 20": 24, "20 to 40": 27, "40 to 60": 23, "60 to 80": 8, "80 to 100": 7, "100 to 120": 2, "120 to 140": 2, "140 to 160": 2, "over 160": 5}, "percent_of_heat_by_branch": {"1": 12, "2": 15, "3": 22, "4": 9, "5": 6, "6": 4, "7 to 36": 33}, "modes_that_carry_the_most_heat": [{"branch": 3, "at": "q = (1/15, 0, 0)", "equivalent_wavevectors": 2, "frequency_cm-1": 17, "speed_km_per_s": 3.2, "lifetime_ps": 74, "percent_of_heat": 3.8}, {"branch": 2, "at": "q = (1/15, 0, 0)", "equivalent_wavevectors": 2, "frequency_cm-1": 10, "speed_km_per_s": 2.0, "lifetime_ps": 95, "percent_of_heat": 1.9}, {"branch": 3, "at": "q = (0, 1/5, 0)", "equivalent_wavevectors": 2, "frequency_cm-1": 10, "speed_km_per_s": 2.4, "lifetime_ps": 81, "percent_of_heat": 1.7}, {"branch": 2, "at": "q = (0, 0, 1/5)", "equivalent_wavevectors": 2, "frequency_cm-1": 12, "speed_km_per_s": 2.0, "lifetime_ps": 65, "percent_of_heat": 1.6}, {"branch": 2, "at": "q = (1/15, 0, 1/5)", "equivalent_wavevectors": 4, "frequency_cm-1": 16, "speed_km_per_s": 2.0, "lifetime_ps": 38, "percent_of_heat": 1.3}, {"branch": 2, "at": "q = (1/15, 1/5, 0)", "equivalent_wavevectors": 4, "frequency_cm-1": 11, "speed_km_per_s": 1.9, "lifetime_ps": 44, "percent_of_heat": 1.2}, {"branch": 3, "at": "q = (1/15, 1/5, 0)", "equivalent_wavevectors": 4, "frequency_cm-1": 20, "speed_km_per_s": 3.0, "lifetime_ps": 16, "percent_of_heat": 1.2}, {"branch": 1, "at": "q = (1/15, 1/5, 0)", "equivalent_wavevectors": 4, "frequency_cm-1": 10, "speed_km_per_s": 1.5, "lifetime_ps": 62, "percent_of_heat": 1.1}], "heat_capacity_weighted_anharmonic_linewidth_percent_of_frequency": 2.1, "cubic_forces_at_classical_thermal_displacements_percent_of_harmonic": 22, "four_phonon_percent_of_heat_carrying_phonons_scattering": 16, "tunnelling_percent_of_conductivity": 7}, "structure": {"cell": {"a": 4.396, "b": 15.705, "c": 11.422}, "sites": [["Cs", "4c", 0, 0.2573, 0.25], ["Ce", "4a", 0, 0, 0], ["Cd", "4c", 0, 0.5404, 0.25], ["Se", "4c", 0, 0.9396, 0.25], ["Se", "8f", 0, 0.3761, 0.5527]], "relaxed_in": "r²SCAN+rVV10", "starting_structure": "a measured one from the Crystallography Open Database"}, "ground_state": {"method": "r²SCAN+rVV10", "program": "dft", "energy_above_hull_meV_per_atom": 0, "magnetic_order": "antiferromagnetic"}, "notes_on_the_results": {"notes": ["The forces are those of the antiferromagnetic state that was calculated, at 0 K. Its spins then have less symmetry than the crystal, so the fit averages the force constants over their domains, and misses the harmonic forces by 0.5%. Heat that the spins carry is left out, and so is their scattering of phonons. That scattering would lower the lattice's part, above all where the spins are disordered. In our test at 300 K, MnF₂, MnO and MnTe, and NiO and Fe₂O₃ with a U, came out at 0.7 to 1.4 times their measured conductivities, but Cr₂O₃ at 3.4 times.", "The conductivity would be 21% higher without four-phonon scattering, and 1% lower in the relaxation-time approximation.", "Our own correction for the longest sound waves, which phono3py's mesh samples poorly, gives 8% of the conductivity.", "The grains' walls are taken to scatter every phonon. The conductivity in grains includes 0.08 W/(m K) of tunnelling, which was calculated again with the walls' scattering added to the modes' widths. The values by axis within one grain include tunnelling.", "Tunnelling isn't calculated again for the mean values without four-phonon scattering and with one isotope of each element, but is held at 0.08 W/(m K).", "By the fitted force constants, the lowest optical mode at Γ is 33 cm⁻¹, with 39% of its kinetic energy on Cs, 29% on Se (21% on Se2) and 28% on Ce; and the lowest mode of the waves that double the cell, at the zone-boundary point q = (1, 0, 0) ≡ (0, 1, 0), is 18 cm⁻¹, moving the atoms mostly along c, with 43% of its kinetic energy on Se (29% on Se2 and 14% on Se1), 27% on Ce, 20% on Cd and 11% on Cs. Under 40 cm⁻¹ the fit can be off by tens of cm⁻¹, and can hide a weak instability. A mode can be low because its atoms are heavy, so these shares needn't show which atom is held most loosely.", "The fitted force constants give no imaginary phonon.", "Its harmonic spectrum, by frozen waves, isn't settled, since shifts of the atoms by about 0.003 Å changed the energy or the moments by more than harmonic forces allow. So its stability isn't known, and the same may have spoilt the numbers here.", "The remaining notes are on the crystal's structure and ground state.", "Beside the open 4f shell of trivalent Ce, the gap in r²SCAN+rVV10 usually opens at the 4f levels, and one of this size was typically a third of HSE06's in our tests."]}, "run_times": {"this_property": ["Drawing of randomly displaced supercells: 2 s on 4 vCPUs (AMD EPYC).", "r²SCAN+rVV10 single point, 62 runs (spin-polarised): from 87 s (96 atoms, 2 k-points) to 10 min (120 atoms, 2×2×2 k-mesh) on 16 vCPUs (AMD EPYC), summing to 4.3 h.", "PBEsol+U single point, 4 runs (24 atoms, spin-polarised): from 32 s (8 k-points, light settings) to 1.7 min (12 k-points) on 4 vCPUs (AMD EPYC), summing to 3.6 min.", "PBEsol+U single point (24 atoms, 60 k-points, spin-polarised): 92 s on 16 vCPUs (AMD EPYC).", "PBEsol+U search for the lowest filling of the orbitals, 2 runs (24 atoms, 4 k-points, spin-polarised, light settings): 47 to 64 s each on 4 vCPUs (AMD EPYC).", "PBEsol+U relaxation (24 atoms, 12 k-points, spin-polarised, 7 steps): 2.4 min on 16 vCPUs (AMD EPYC).", "PBEsol+U single point with band energies, 2 runs (24 atoms, 60 k-points, spin-polarised): 35 s (bands at 5 k-points) and 2.3 min (bands at 62 k-points) on 16 vCPUs (AMD EPYC).", "PBEsol+U DFPT permittivity and Born charges with their ground state (24 atoms, 20 k-points, 72-point k-mesh for the field's response in a reduced basis, spin-polarised): 12 min on 32 vCPUs (AMD EPYC).", "phono3py and FourPhonon, phonon Boltzmann transport with three-phonon scattering and randomly sampled four-phonon processes, after a fit of force constants to given forces (12 atoms, 750 three-phonon q-points): 3.8 min on 16 vCPUs (AMD EPYC).", "Together these used 78 vCPU-hours."]}}